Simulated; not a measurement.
{"formula": "CeFe4P12", "space_group": "Im-3", "property": "the thermal expansion, the Grüneisen parameter, and the volume and bulk modulus when warm", "method": {"name": "quasi-harmonic phonons, starting from the crystal as relaxed in r²SCAN", "program": "The DFT code; the learned potential PET-OMat", "settings": {"functional": "PBEsol", "axes": false}, "run_in": "PBEsol", "by_quantity": ["bulk modulus: PBEsol, Reuss's bound at 300 K, on the crystal relaxed again in that", "Grüneisen parameter, linear thermal expansion: PBEsol, quasi-harmonic to first order, at 300 K, on the crystal relaxed again in that", "heat capacity: PBEsol, quasi-harmonic to first order, at constant pressure, with the electrons' part, if any, at 300 K, on the crystal relaxed again in that", "mean linear thermal expansion: PBEsol, quasi-harmonic to first order, on the crystal relaxed again in that"], "in_general": "Phonons at a few wavevectors are calculated with the crystal pulled and pushed, after relaxing it in the chosen functional. Grüneisen's relation gives the expansion, at the volume of 0 K. Further anharmonicity and magnetic disorder are left out. For 50 simple crystals at 300 K, PBEsol and r²SCAN were typically 5–10% off measurement, and one time in ten a quarter off (Adachi, 2009; Corruccini and Gniewek, 1961; others). The DFT code gives the forces and stresses. Our own scripts take the compliance and the phonons by finite differences, and sum over the modes. Learned potentials, on structures that they relaxed, usually guide the choice of wavevectors and swelling.", "caveats": ["Learned potentials only chose its wavevectors and screened its stability.", "This first-order formula was chosen here over the full quasi-harmonic one because it matched measured expansions better, and this crystal may have been among those compared."]}, "structure": {"cell": {"a": 7.761}, "sites": [["Ce", "2a", 0, 0, 0], ["Fe", "8c", 0.25, 0.25, 0.25], ["P", "24g", 0, 0.151, 0.3513]], "relaxed_in": "r²SCAN", "starting_structure": "a calculated one from the Materials Project"}, "values": {"mean_linear_thermal_expansion_at_300_K_by_PBEsol_in_10⁻⁶/K": 6.5, "mean_linear_thermal_expansion_from_300_to_1000_K_by_PBEsol_in_10⁻⁶/K": 7.5, "mean_Grüneisen_parameter_at_300_K_by_PBEsol": 1.35, "thermal_pressure_coefficient_at_300_K_by_PBEsol_in_MPa/K": 3.39, "Reuss_bulk_modulus_at_300_K_by_PBEsol_in_GPa": "172.1 (and 178.0 at 0 K without vibrations)", "heat_capacity_at_constant_pressure_at_300_K_by_PBEsol_in_J/(K·mol_of_atoms)": 20.6, "volume_at_300_K_with_vibrations_by_PBEsol_in_Å³_per_atom": "13.56 (and 13.44 without them)", "mean_linear_thermal_expansion_at_300_K_in_the_full_quasi-harmonic_approximation_by_PBEsol_in_10⁻⁶/K": 6.7, "share_of_the_positive_part_of_the_expansion_at_300_K_that_modes_with_a_negative_Grüneisen_parameter_cancel_by_PBEsol_in_%": 0}, "notes_on_the_results": {"notes": ["Thermal expansion, quasi-harmonic to first order, in the DFT code with PBEsol, after relaxing the crystal again in that method, to 13.44 Å³ per atom. The calculation is without spin, as the crystal had no moments in r²SCAN. The phonons are frozen waves at one special wavevector, in a supercell of 34 atoms, with the crystal pulled and pushed by up to 0.8%. The wavevectors were chosen by the learned potential PET-OMat, which gives 6.3 × 10⁻⁶/K for the mean coefficient, on a structure that the potential relaxed and DFT didn't. In our tests such a set typically missed a denser one's mean coefficient by 1%, and one time in ten by 4%.", "At 300 K the mean linear coefficient is 6.5 × 10⁻⁶/K. The mean coefficient is 2.0 at 100 K, 5.1 at 200 K, 7.1 at 400 K, 7.4 at 500 K, 7.7 at 700 K, 7.9 at 1000 K and 7.9 at 1300 K, and averages 7.5 from 300 to 1000 K. The modes and the stiffness are kept as at 0 K, so a real crystal's coefficient usually rises further when hot.", "At 300 K the coefficient is the mean Grüneisen parameter, 1.35, times the heat capacity, 2.52 J/(K cm³), over three times the bulk modulus, 174.2 GPa by Reuss's bound, all at the volume that zero-point motion gives at 0 K. The first two multiply to the thermal pressure coefficient, by which the pressure rises at fixed volume: 3.39 MPa/K. The full quasi-harmonic approximation, which lets the crystal soften as it swells and here, as a simplification, takes each frequency as a straight line in the strain, gives 6.7 × 10⁻⁶/K, and in insulators tends to overshoot.", "The lowest third of the modes, at 199 cm⁻¹ on average and with 60% of their kinetic energy on P, have a Grüneisen parameter of 1.04, and add 1.9 × 10⁻⁶/K to the mean coefficient. For the middle third (335 cm⁻¹, 74% on P) those are 1.32 and 2.1, and for the highest (410 cm⁻¹, 77% on P) 1.76 and 2.5. In our test, a finer set of wavevectors typically moved such a parameter by under 0.1, but by up to 0.4, and a frequency by up to 6%. No mode at these wavevectors has a negative Grüneisen parameter.", "Zero-point motion changes the static crystal's volume by +0.57%, and warming to 300 K by a further +0.31%, which makes 13.56 Å³ per atom. That takes the bulk modulus from the static crystal's 178.0 GPa to 172.1. The heat capacity at 300 K is 20.5 J/(K·mol of atoms) at constant volume, and 20.6 at constant pressure.", "The calculated modes' frequencies follow, in cm⁻¹ at the volume of 0 K, with each one's Grüneisen parameter under an even pressure in brackets. At H: 3 × 101 (2.14), 3 × 171 (0.55), 3 × 190 (0.50), 3 × 230 (0.99), 3 × 254 (1.33), 3 × 275 (0.46), 294 (1.65), 3 × 308 (0.52), 2 × 311 (1.75), 2 × 348 (1.83), 3 × 354 (1.62), 3 × 356 (1.46), 2 × 378 (1.24), 3 × 382 (1.67), 3 × 397 (1.90), 3 × 402 (1.83), 405 (2.06), 409 (1.26), 3 × 417 (1.94), 2 × 445 (1.75), 467 (1.09).", "In DFT the crystal is stable at the wavevectors that were calculated, near the volume that zero-point motion gives it, and hasn't been tested elsewhere. It is stable throughout the zone in the learned potential PET-OMat, on a structure that the potential relaxed and DFT didn't. Left out are defects, melting and other changes of phase, and any anharmonicity beyond the modes' shift with strain."], "on_the_method": {"caveats": ["The wavevectors were chosen by the learned potential PET-OMat, which gives 6.3 × 10⁻⁶/K for the mean coefficient, on a structure that the potential relaxed and DFT didn't. In our tests such a set typically missed a denser one's mean coefficient by 1%, and one time in ten by 4%.", "For the middle third (335 cm⁻¹, 74% on P) those are 1.32 and 2.1, and for the highest (410 cm⁻¹, 77% on P) 1.76 and 2.5. In our test, a finer set of wavevectors typically moved such a parameter by under 0.1, but by up to 0.4, and a frequency by up to 6%."]}}, "run_times": {"this_calculation": ["PBEsol single point, 12 runs (17 atoms): from 6 s to 11 s (both of those: 6×6×6 k-mesh) on 4 vCPUs (Intel Xeon), summing to 86 s.", "PBEsol single point, 6 runs (34 atoms, 108 k-points): 19 to 21 s each on 16 vCPUs (AMD EPYC), summing to 2.0 min.", "PBEsol relaxation (17 atoms, 5×5×5 k-mesh, 5 steps): 34 s on 4 vCPUs (Intel Xeon).", "The learned potential PET-OMat, relaxation, and quasi-harmonic phonons in supercells (17-atom unit cell): 64 s on 4 vCPUs (Intel Xeon).", "Together these used 44 vCPU-minutes."]}}